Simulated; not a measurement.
{"formula": "RbKSn2Br6", "space_group": "R3", "property": "Bader charges", "method": {"name": "r²SCAN+rVV10, with Bader's analysis of the density", "program": "our DFT code", "known_error": "In our tests on over 100 crystals, our DFT code's and VASP's mean charges of an element differed by 0.01 e in the median, and by about 0.3 e at most, in perchlorates, where our DFT code's match a calculation with all the electrons."}, "notes": ["A Bader charge is not an oxidation state: in a salt it's usually smaller, and in an alloy it also counts how the atoms share the space.", "Our own script averages the atoms' charges, and gives any maximum of the density on a bond between two like atoms of a non-metal or metalloid to those atoms.", "The values leave out spin–orbit coupling.", "The remaining notes are on the crystal's structure and ground state.", "The gap of a halide in r²SCAN+rVV10 is typically 25 to 35% too narrow, by our tests.", "With spin–orbit coupling a gap in r²SCAN+rVV10 is usually too narrow, so it needn't be nearer the real one than the gap without."], "caution": "The crystal's structure or ground state is in some doubt; see the notes after the results.", "values": {"mean_charges_e": {"Rb": 0.87, "K": 0.87, "Sn": 1.18, "Br": -0.68}, "mean_basin_volumes_Å3": {"Rb": 31.0, "K": 23.4, "Sn": 25.3, "Br": 42.2}}, "structure": {"cell": {"a": 8.309, "c": 18.324}, "sites": [["Rb", "3a", 0, 0, 0], ["K", "3a", 0, 0, 0.4858], ["Sn", "3a", 0, 0, 0.2558], ["Sn", "3a", 0, 0, 0.7592], ["Br", "9b", 0.0433, 0.4124, 0.5139], ["Br", "9b", 0.0399, 0.6139, 0.0115]], "relaxed_in": "r²SCAN+rVV10", "starting_structure": "a calculated one from the Alexandria database"}, "ground_state": {"method": "r²SCAN+rVV10", "program": "our DFT code", "energy_above_hull_meV_per_atom": 40, "magnetic_order": "none"}, "notes_on_the_results": {"notes": ["The remaining notes are on the crystal's structure and ground state.", "The crystal's relaxation moved far from the starting structure."]}, "run_times": {"this_property": ["Our DFT code, r²SCAN+rVV10 single point with Bader charges (10 atoms, 5×5×5 k-mesh): 60 s on 4 vCPUs (Intel Xeon)."]}}